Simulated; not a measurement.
{"formula": "Ta3NbS8", "space_group": "R-3m", "property": "relaxed structure and formation energy", "method": {"name": "r²SCAN+rVV10", "program": "dft", "known_error": "On layered crystals in our tests, it missed measured formation enthalpies by 0.08 eV per atom and volumes by 1.9% on average. Its competing phases and elements may have used any of our builds. Put on one zero, their energies agreed within 0.13 meV per atom in nine of ten, but about one magnetic run in fifty ended in another state."}, "notes": ["The values with spin–orbit coupling rest on a further run, with no atom moved. All the others leave it out.", "The hull is built from a list of measured and predicted phases of these elements, in the same method. Most of those were relaxed by a learned potential and then loosely by DFT, which in a few left the potential's cell as it was.", "In our tests the cohesive energies of 22 transition metals missed by 0.4 eV per atom on average, and a compound carries its elements' errors in proportion.", "The states at the Fermi level are averaged over about 0.1 eV.", "A label such as S1 counts that element's sites, in the structure's order.", "The formation energy is relative to bcc Ta, bcc Nb and orthorhombic S₈."], "values": {"formation_energy_eV_per_atom": -1.181, "energy_above_hull_meV_per_atom": 31, "cohesive_energy_eV_per_atom": 5.88, "band_gap_eV": 0.0, "states_at_fermi_level_per_eV_per_atom": 0.5, "unenhanced_sommerfeld_coefficient_mJ_per_K2_per_mol_of_atoms": 1.18, "density_g_per_cm3": 6.19, "volume_Å3_per_atom": 19.93, "magnetic_order": "none", "formation_energy_with_spin_orbit_eV_per_atom": -1.178, "band_gap_with_spin_orbit_eV": 0.0, "states_at_fermi_level_with_spin_orbit_per_eV_per_atom": 0.52, "dimensions_of_bonding": 2, "is_polar": false, "nearest_neighbours_Å": {"Ta–S": 2.46, "Nb–S": 2.48}, "neighbours": {"Ta": "6 S (4 at 2.46 and 2 at 2.47 Å) [TaS₆ octahedron, angles 85 to 95°]", "Nb": "6 S at 2.48 Å [NbS₆ octahedron, angles 86 to 94°]", "S1": "3 Ta at 2.47 Å", "S2": "2 Ta at 2.46 Å and 1 Nb at 2.48 Å"}, "shortest_distances_of_other_pairs_Å": {"Ta–Ta": 3.37, "Ta–Nb": 3.37}, "lowest_mixture_of_other_formulas": [{"formula": "TaS2", "space_group": "P6_3/mmc", "share_of_atoms": 0.75, "formation_energy_eV_per_atom": -1.209, "structure_is_from": "the Materials Project"}, {"formula": "NbS2", "space_group": "P6_3/mmc", "share_of_atoms": 0.25, "formation_energy_eV_per_atom": -1.225, "structure_is_from": "the Materials Project"}], "energy_above_that_mixture_meV_per_atom": 31}, "structure": {"cell": {"a": 6.734, "c": 18.275}, "sites": [["Ta", "9d", 0.5, 0, 0.5], ["Nb", "3b", 0, 0, 0.5], ["S", "6c", 0, 0, 0.2498], ["S", "18h", 0.1654, 0.8346, 0.0833]], "relaxed_in": "r²SCAN+rVV10", "before_relaxation": {"source": "a calculated one from the Alexandria database", "space_group": "C2/m", "cell": {"a": 11.706, "b": 6.759, "c": 7.823, "beta": 120.55}, "sites": [["Ta", "2a", 0, 0, 0], ["Ta", "4e", 0.25, 0.25, 0], ["Nb", "2b", 0, 0.5, 0], ["S", "4i", 0.244, 0, 0.2277], ["S", "4i", 0.2542, 0, 0.7713], ["S", "8j", 0.0063, 0.2479, 0.7713]]}}, "notes_on_the_results": {"notes": ["DFT reaches this structure both by itself and after a learned potential has taken the relaxation's first steps. No distortion of lower symmetry was looked for, except any that an order of spins or orbitals brings, so the crystal may be unstable against one.", "The crystal's relaxation began in space group C2/m with 12 atoms in the primitive cell, and ended within 0.03 Å of the higher symmetry of space group R-3m.", "Through its 6 S, Ta shares edges with 4 Ta and 2 Nb. Through its 6 S, Nb shares edges with 6 Ta.", "The strongest bonds, judged by their lengths, form layers, and the shortest contact between those is S–S at 3.60 Å.", "No other structure of this formula was found to lie lower.", "No lower state came from starting with parallel or opposed spins."]}, "run_times": {"relaxation_and_ground_state": ["The learned potential PET-MAD, first guess at the structure, which DFT may not use (12 atoms): 11 s on 4 vCPUs (AMD EPYC).", "r²SCAN+rVV10 single point, 2 runs (12 atoms, 36 k-points, spin-polarised): 17 s each on 4 vCPUs (AMD EPYC).", "r²SCAN+rVV10 single point, 10 runs (light settings): from 4 s (12 atoms, 135 k-points) to 22 s (24 atoms, 72 k-points, spin-polarised) on 16 vCPUs (AMD EPYC), summing to 1.7 min.", "r²SCAN+rVV10 relaxation, 6 runs (12 atoms): from 11 s (144 k-points, 7 steps) to 18 s (384 k-points, 4 steps) on 16 vCPUs (AMD EPYC), summing to 88 s.", "r²SCAN+rVV10 single point with band energies (12 atoms, 192 k-points, bands at 258 k-points): 18 s on 16 vCPUs (AMD EPYC).", "r²SCAN+rVV10 single point with density of states (12 atoms, 100 k-points, 800-point k-mesh for the density of states): 12 s on 16 vCPUs (AMD EPYC).", "r²SCAN+rVV10+SOC single point with density of states (12 atoms, 100 k-points, 800-point k-mesh for the density of states): 55 s on 16 vCPUs (AMD EPYC).", "Together these used 76 vCPU-minutes."]}}